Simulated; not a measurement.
{"formula": "LaTi2Co2", "space_group": "I4/mmm", "property": "orbital make-up of the electronic states", "method": {"name": "r²SCAN, with Löwdin's projections of the states", "program": "our DFT code", "known_error": "In our tests on 61 crystals, our DFT code and VASP agreed within 0.05 eV on a centre and 1 point on a share nine times in ten, but another choice of orbitals often changes a share by 10 to 60% of itself, and typically moves a centre by 0.1 eV, or by 0.3 for an early metal's d and 0.7 for a metal's p."}, "notes": ["Our DFT code projects the states on free atoms' orbitals, made orthogonal by Löwdin's method, and our own script averages over energy, so counts and shares are approximate.", "A shell's centre is the mean energy of the middle 80% of its filled states, over all its element's atoms, and its marks are the means around their 10% and 90% points. Its count includes its share of the bonds, so a formally empty shell has one too.", "Energies are from the Fermi level, and states are counted down to −12 eV, or −17 for La 5d and Ti 3d. A shell may have gaps between its marks, so its centre is a mean and needn't be a level. Weight in a distant band can pull a mark far out, and the centre too.", "Densities of states are of both spins, and are converged to about 5%, except beside narrow peaks and in dips. Those at the Fermi level are averaged over about 0.1 eV, so beside a steep edge they take in its tail.", "The rest of the states lies in shells that aren't named, such as most elements' outer s, or in no orbital, as between the atoms. Most metals' empty p shells aren't projected on, so their neighbours' counts and shares take in part of that weight.", "The d shell of La is wide enough to take in part of the neighbours' states, so its weight in the filled states and at the Fermi level can be too high.", "The f shell of La is empty in the free atom, so its count is mixed in from other states, and its weight in the filled states and at the Fermi level depends much on the projection.", "The remaining notes are on the crystal's structure and ground state.", "r²SCAN puts the magnetic metals Cr, Fe and Co too low in energy beside many of their compounds, so one that has been made can seem unstable, most of all where that element is among its competing phases."], "values": {"filled_shells": {"La 5d": {"electrons_per_atom": 2.5, "centre_eV": -2.01, "lower_mark_eV": -3.8, "upper_mark_eV": -0.3}, "La 4f": {"electrons_per_atom": 0.2, "centre_eV": -1.47, "lower_mark_eV": -2.6, "upper_mark_eV": -0.2}, "Ti 3d": {"electrons_per_atom": 2.9, "centre_eV": -1.63, "lower_mark_eV": -3.0, "upper_mark_eV": -0.3}, "Co 3d": {"electrons_per_atom": 7.9, "centre_eV": -1.81, "lower_mark_eV": -2.6, "upper_mark_eV": -0.9}}, "states_at_the_fermi_level_per_eV_per_atom": 0.85, "mean_states_per_eV_per_atom_in_ranges_from_the_fermi_level": {"−1.5 to 0 eV": 1.15, "−0.3 to 0 eV": 1.06, "0 to 0.3 eV": 0.72, "0 to 1.5 eV": 1.17}, "shares_at_the_fermi_level_percent": {"Ti 3d": 44, "La 5d": 20, "Co 3d": 20, "La 4f": 2, "the rest": 14}, "states_at_the_fermi_level_per_eV_per_atom_of_its_element": {"La 5d": 0.85, "La 4f": 0.076, "Ti 3d": 0.94, "Co 3d": 0.42}}, "structure": {"cell": {"a": 4.191, "c": 10.03}, "sites": [["La", "2a", 0, 0, 0], ["Ti", "4d", 0, 0.5, 0.25], ["Co", "4e", 0, 0, 0.379]], "relaxed_in": "r²SCAN", "starting_structure": "a calculated one from the Alexandria database"}, "ground_state": {"method": "r²SCAN", "program": "our DFT code", "energy_above_hull_meV_per_atom": 238, "magnetic_order": "none"}, "notes_on_the_results": {"notes": ["Within 1.5 eV of the Fermi level the density of states, per eV and atom and averaged over about 0.1 eV, is highest (2.77) at the lower end of that range. Within 1.5 eV of the Fermi level it is lowest (0.64) at +0.25 eV."]}, "run_times": {"this_property": ["Our DFT code, r²SCAN single point with density of states (5 atoms, 9×9×9 k-mesh, 17×17×17 k-mesh for the density of states): 32 s on 4 vCPUs (AMD EPYC)."]}}